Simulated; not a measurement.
{"formula": "CeThN3H", "space_group": "P3m1", "property": "relaxed structure and formation energy", "method": {"name": "r²SCAN", "program": "our DFT code", "known_error": "On compounds other than oxides and halides in our tests, it missed measured formation enthalpies by 0.06 eV per atom and volumes by 1.6% on average. Its competing phases and elements may have used any of our builds. Put on one zero, their energies agreed within 0.13 meV per atom in nine of ten, but about one magnetic run in fifty ended in another state."}, "notes": ["A learned potential took the relaxation's first steps, and DFT finished it. No distortion of lower symmetry was looked for, except any that an order of spins or orbitals brings, so the crystal may be unstable against one.", "The values with spin–orbit coupling rest on a further run, with no atom moved. All the others leave it out. In our tests on ThN and ThTe, the coupling raised the formation energy by 0.01 eV per atom in our DFT code, but by 0.06 and 0.03 in VASP.", "The hull is built from a list of measured and predicted phases of these elements, in the same method. Most of those were relaxed by a learned potential and then loosely by DFT, which in a few left the potential's cell as it was.", "In our tests the cohesive energies of Th to Cm missed by up to 1 eV per atom.", "A label such as N1 counts that element's sites, in the structure's order.", "The formation energy is relative to fcc Ce, fcc Th, N₂ molecules and H₂ molecules.", "Our list of phases has no other structure of this formula, so none was compared.", "Thorium has no stable isotope, so this crystal is radioactive.", "The gap in r²SCAN is typically 20 to 30% too narrow, by our tests."], "structure": {"cell": {"a": 3.952, "c": 6.136}, "sites": [["Ce", "1a", 0, 0, 0], ["Th", "1b", "1/3", "2/3", 0.4746], ["N", "1a", 0, 0, 0.3553], ["N", "1b", "1/3", "2/3", 0.0659], ["N", "1c", "2/3", "1/3", 0.6932], ["H", "1c", "2/3", "1/3", 0.8598]], "relaxed_in": "r²SCAN", "before_relaxation": {"source": "a calculated one, made by putting other elements into a structure from the Materials Project or the Crystallography Open Database and relaxing it with the learned potential PET-OMat", "space_group": "P3m1", "cell": {"a": 3.963, "c": 6.118}, "sites": [["Ce", "1a", 0, 0, 0], ["Th", "1b", "1/3", "2/3", 0.4771], ["N", "1a", 0, 0, 0.3588], ["N", "1b", "1/3", "2/3", 0.0663], ["N", "1c", "2/3", "1/3", 0.6928], ["H", "1c", "2/3", "1/3", 0.8618]]}}, "values": {"formation_energy_eV_per_atom": -1.409, "energy_above_hull_meV_per_atom": 16, "cohesive_energy_eV_per_atom": 5.84, "band_gap_eV": 1.26, "gap_is_direct": false, "least_direct_gap_eV": 1.4, "density_g_per_cm3": 8.31, "volume_Å3_per_atom": 13.83, "magnetic_order": "none", "formation_energy_with_spin_orbit_eV_per_atom": -1.411, "band_gap_with_spin_orbit_eV": 1.18, "least_direct_gap_with_spin_orbit_eV": 1.23, "dimensions_of_bonding": 3, "is_polar": true, "nearest_neighbours_Å": {"N–H": 1.02, "Ce–N": 2.18, "Th–N": 2.4}, "neighbours": {"Ce": "7 N (1 at 2.18, 3 at 2.32 and 3 at 2.96 Å), 6 Th (3 at 3.70 and 3 at 3.95 Å) and 6 Ce at 3.95 Å", "Th": "7 N (3 at 2.40, 1 at 2.51 and 3 at 2.65 Å), 6 Ce (3 at 3.70 and 3 at 3.95 Å) and 6 Th at 3.95 Å", "N1": "1 Ce at 2.18 Å and 3 Th at 2.40 Å", "N2": "3 Ce at 2.32 Å and 1 Th at 2.51 Å", "N3": "1 H at 1.02 Å, 3 Th at 2.65 Å and 3 Ce at 2.96 Å", "H": "1 N at 1.02 Å, facing 3 N at 2.61 Å (N–H···N 119°)"}, "lowest_mixture_of_other_formulas": [{"formula": "Th(NH2)N", "space_group": "P2_1/c", "share_of_atoms": 0.417, "formation_energy_eV_per_atom": -1.084, "structure_is_from": "our own calculations"}, {"formula": "Ce3N4", "space_group": "R-3m", "share_of_atoms": 0.389, "formation_energy_eV_per_atom": -1.582, "structure_is_by_analogy": true}, {"formula": "Th3N4", "space_group": "R-3m", "share_of_atoms": 0.194, "formation_energy_eV_per_atom": -1.84, "structure_is_from": "the Materials Project"}], "energy_above_that_mixture_meV_per_atom": 16}, "notes_on_the_results": {"notes": ["Through its 7 N, Ce shares edges with 6 Ce and 6 Th, and corners with 3 Th. Through its 7 N, Th shares edges with 6 Ce and 6 Th, and corners with 3 Ce.", "No moments survive from a start with parallel spins.", "The band gap is indirect, from K to Γ. The least direct gap lies at K."]}, "run_times": {"relaxation_and_ground_state": ["Our DFT code, r²SCAN single point, 3 runs (6 atoms): from 6 s (100 k-points) to 14 s (450 k-points) on 4 vCPUs (Intel Xeon), summing to 30 s.", "Our DFT code, r²SCAN relaxation (6 atoms, 144 k-points, 8 steps): 15 s on 4 vCPUs (Intel Xeon).", "Our DFT code, r²SCAN single point with band energies, 2 runs (6 atoms, 144 k-points): 11 s (bands at 29 k-points) and 19 s (bands at 100 k-points) on 4 vCPUs (Intel Xeon).", "Our DFT code, r²SCAN+SOC single point with band energies (6 atoms, 100 k-points, bands at 10 k-points): 11 s on 4 vCPUs (Intel Xeon).", "Together these used 5.7 vCPU-minutes."]}}